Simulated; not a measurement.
{"formula": "Cs2AgNbS4", "space_group": "Fddd", "property": "Seebeck coefficient against doping and temperature", "of": {"carriers": "electrons"}, "method": {"name": "Boltzmann equation at a constant relaxation time, on r²SCAN's bands with spin–orbit coupling and without rVV10", "program": "The DFT code and BoltzTraP2 26.3.1", "known_error": "In our only tests with gaps over 1 eV in r²SCAN, on three oxides and TiCoSb, whose gaps reach 2.2 eV, it fell short of all 14 measured coefficients, typically by a third. Our checks add no k-points between the lines that a note describes, so a value can occasionally be off by several times what they show, above all where many bands cross near an edge, as in a supercell."}, "notes": ["Each mass is that of one parabolic band with as many electrons and the same conductivity or Seebeck coefficient.", "The values without an axis are for grains of all orientations side by side.", "While one sign of carrier conducts, the coefficient depends on how the relaxation time changes with energy, and not on its length. The second set of values has scattering in proportion to the density of states, which in doped crystals missed measurements by more, nearly always falling short, and sometimes had the wrong sign.", "Doping only moves the Fermi level in the static crystal's bands, which is crude at 10²¹ per cm³. Phonon drag and polarons are left out, and whether the crystal can be so doped or so heated isn't calculated.", "The remaining notes are on the crystal's structure and ground state.", "r²SCAN+rVV10 puts Cu's and Ag's filled d levels too high, so such a compound's gap is typically 0.6 to 1.1 eV too narrow, and can close."], "caution": "Some of these results are doubtful; see the notes after them.", "values": {"net_doping_per_cm3": [1e+18, 1e+19, 1e+20, 1e+21], "seebeck_coefficient_microvolt_per_K": {"300 K": [-692, -494, -297, -116], "600 K": [-765, -567, -369, -175], "900 K": [-802, -604, -405, -208]}, "seebeck_coefficient_with_scattering_by_density_of_states_microvolt_per_K": {"300 K": [-651, -452, -254, -53], "600 K": [-717, -519, -321, -128], "900 K": [-778, -580, -382, -194]}, "seebeck_coefficient_by_axis_microvolt_per_K": {"a": {"300 K": [-684, -486, -289, -104], "600 K": [-754, -556, -358, -163], "900 K": [-791, -593, -395, -198]}, "b": {"300 K": [-720, -521, -324, -143], "600 K": [-789, -591, -393, -196], "900 K": [-820, -622, -423, -225]}, "c": {"300 K": [-674, -476, -278, -96], "600 K": [-748, -550, -352, -160], "900 K": [-789, -591, -392, -197]}}, "conductivity_over_relaxation_time_1e18_per_ohm_m_s": {"300 K": [0.0069, 0.069, 0.69, 6.3], "600 K": [0.0051, 0.05, 0.5, 4.4], "900 K": [0.0037, 0.037, 0.37, 3.4]}, "conductivity_over_relaxation_time_by_axis_1e18_per_ohm_m_s": {"a": {"300 K": [0.011, 0.11, 1.1, 9.9], "600 K": [0.0076, 0.076, 0.75, 6.5], "900 K": [0.0054, 0.054, 0.53, 4.7]}, "b": {"300 K": [0.0058, 0.058, 0.59, 6.3], "600 K": [0.0052, 0.052, 0.52, 5.0], "900 K": [0.0043, 0.043, 0.42, 4.0]}, "c": {"300 K": [0.0036, 0.036, 0.36, 2.9], "600 K": [0.0023, 0.023, 0.22, 1.9], "900 K": [0.0016, 0.016, 0.15, 1.4]}}, "fermi_level_above_the_conduction_band_bottom_eV": {"300 K": [-0.15, -0.09, -0.03, 0.06], "600 K": [-0.36, -0.24, -0.12, 0.02], "900 K": [-0.58, -0.41, -0.23, -0.04]}, "conductivity_mass_in_electron_masses": {"300 K": [4.1, 4.1, 4.1, 4.4], "600 K": [5.6, 5.6, 5.6, 6.4], "900 K": [7.6, 7.6, 7.6, 8.4]}, "seebeck_mass_in_electron_masses": {"300 K": [4.7, 4.7, 4.6, 4.3], "600 K": [4.1, 4.1, 4.1, 3.9], "900 K": [3.6, 3.6, 3.6, 3.4]}, "highest_power_factor_over_relaxation_time_1e10_W_per_m_K2_s": {"300 K": 9.3, "600 K": 14, "900 K": 15}, "doping_at_that_power_factor_per_cm3": {"300 K": 5e+20, "600 K": 9e+20, "900 K": 1e+21}, "seebeck_coefficient_at_that_power_factor_microvolt_per_K": {"300 K": -160, "600 K": -185, "900 K": -208}, "gap_of_these_bands_eV": 2.51}, "structure": {"origin_choice": 2, "cell": {"a": 5.934, "b": 14.034, "c": 24.375}, "sites": [["Cs", "16g", 0.125, 0.125, 0.4453], ["Ag", "8a", 0.125, 0.125, 0.125], ["Nb", "8b", 0.125, 0.125, 0.625], ["S", "32h", 0.0924, 0.2786, 0.9297]], "relaxed_in": "r²SCAN+rVV10", "starting_structure": "a measured one from the Crystallography Open Database"}, "ground_state": {"method": "r²SCAN+rVV10", "program": "dft", "energy_above_hull_meV_per_atom": 0, "magnetic_order": "none"}, "notes_on_the_results": {"notes": ["The bands have a gap of 2.51 eV, against a gap of 2.52 eV without spin–orbit coupling.", "The sums count the calculated bands' states within 1.2 eV of the band edges, with BoltzTraP2's limit on the Fermi function's argument (fd._FD_XMAX) set to 60. For the second set, our script finds the mean squared velocity at each energy in bins of 0.005 meV, on up to eight randomly shifted k-meshes.", "BoltzTraP2 interpolated the bands from 482 k-points that symmetry leaves distinct, and misses further points near the edges by about 3 meV. The crystal's lattice planes lie up to 12.2 Å apart, so each k-point near a band edge was put on a line of 16 across the zone, at right angles to those planes. As a check, the sums were repeated with lines of half as many, and with a Fourier series that is smoother from one line to the next, each time with other random shifts. That changes the given tables of Seebeck coefficients and conductivities by 4% or less, with a coefficient's size taken as at least 86 μV/K and at most 500.", "The highest power factor is sought among the dopings of 10¹⁷ to 10²¹ per cm³ that give the coefficient the carriers' own sign, and leave the Fermi level within 0.5 eV of the gap. At 900 K it is still rising at one of those limits."]}, "run_times": {"this_property": ["r²SCAN single point, 2 runs (16 atoms): 16 s (20 k-points) and 28 s (80 k-points) on 4 vCPUs (AMD EPYC).", "r²SCAN single point with band energies, 3 runs (16 atoms, 20 k-points): from 11 s (bands at 29 k-points) to 14 s (bands at 40 k-points) on 16 vCPUs (AMD EPYC), summing to 38 s.", "r²SCAN single point with band energies (16 atoms, 20 k-points, bands at 15 k-points): 21 s on 4 vCPUs (AMD EPYC).", "r²SCAN+SOC single point with band energies, 3 runs (16 atoms, 20 k-points): from 24 s (bands at 30 k-points) to 50 s (bands at 108 k-points) on 16 vCPUs (AMD EPYC), summing to 1.7 min.", "r²SCAN+SOC single point with band energies, 2 runs (16 atoms, 20 k-points): 4.0 min (bands at 184 k-points) and 5.5 min (bands at 183 k-points) on 16 vCPUs (Intel Xeon).", "BoltzTraP2, band interpolation and Boltzmann transport, 3 runs (16 atoms, 17 bands): from 12 s (262 irreducible k-points) to 17 s (482 irreducible k-points) on 4 vCPUs (AMD EPYC), summing to 44 s.", "Together these used 3.3 vCPU-hours."]}}